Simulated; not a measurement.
{"material": "P6₃/mmc AuSn(10-11) on R-3m Y₂C(0001)", "family": "joints between two conductors", "design": {"substrate": "Y2C", "film": "AuSn", "fit": 1}, "method": "One abrupt interface between two stoichiometric slabs in vacuum, at 0 K, with the film strained to the substrate. Indices are on the axes of each space group's standard setting. Each crystal was relaxed beforehand in r²SCAN+rVV10 in VASP. The learned potential PET-MAD ranked its faces and endings, and with D3 chose the arrangement, and but for magnetic metals and some other magnets set the film's thinning and inner displacements and each slab's far face, which DFT holds as they are. r²SCAN+rVV10 in our DFT code (PAW, 480 eV, dipole correction) relaxed up to 6 Å on each side of the interface, and the same atoms of each slab alone, for up to three pairs of endings. The values are those of the pair with the highest work of separation less the cost of its two cuts, which is the potential's less what the bare slabs gain in DFT.", "check_against_measurements": {"summary": "The works were compared with published values for 30 pairs. The 6 pairs of solid elements, whose values rest on estimated surface energies, were 0.27 J/m² off (root mean square), but the 24 of a metal on a carbide, nitride or boride, mostly measured as liquid drops and then raised by 28% (the median by which the solid metals' calculated surface energies exceed their liquids' measured surface tensions), were 1.3 J/m² too high on average, and their differences hardly beat predicting none (1.15 against 1.26 J/m²). The work functions of 41 faces, nearly all of elements, were 0.31 eV off, and 0.11 eV too low on average. Works between other compounds, and the distance, are unchecked. About a fifth of the library was added after this comparison: most of its magnets, ordered alloys and semimetals, every crystal of over 24 atoms, and those with Pr, Nd or a noble gas.", "properties": {"work of separation": {"bar": "missed, with an error in a change of 1.18 J/m², against a bar of 0.45 and 1.44 for predicting no change", "least_change_taken_as_resolved": "1.45 J/m²"}, "contact potential": {"bar": "missed, with an error in a change of 0.41 eV, against a bar of 0.30 and 0.82 for predicting no change", "least_change_taken_as_resolved": "0.45 eV"}}}, "warnings": ["Nothing tests how far the two crystals would react in time, or whether this interface could be grown. Other faces, endings or oxygen contents can give very different values."], "caution": "Some of these results are doubtful; see the notes after them.", "substrate": {"formula": "Y2C", "space_group": "R-3m", "lattice_lengths_A": [3.61, 3.61, 18.305], "face": "(0001)", "cells_in_the_ending": 1, "outer_planes_before_relaxing": "Y, C at 1.3 Å, Y at 2.7 Å", "on_the_relaxed_bare_face": "each element's outermost atom lies at a depth of 0.0 Å for Y and 1.2 Å for C", "bare_work_function_eV": 4.0}, "film": {"formula": "AuSn", "space_group": "P6_3/mmc", "lattice_lengths_A": [4.334, 4.334, 5.586], "face": "(10-11)", "cells_in_the_ending": 1, "outer_planes_before_relaxing": "Au, AuSn at 1.4 Å, Sn at 1.8 Å", "on_the_relaxed_bare_face": "each element's outermost atom lies at a depth of 0.0 Å for Au and 0.5 Å for Sn", "note": "The lattice lengths are the unstrained crystal's, and the bare levels the strained film's.", "bare_work_function_eV": 4.61}, "fit": "3 cells of AuSn(10-11) on 8 of Y₂C(0001), with [11-2-3] along [1-210], in 90.3 Å² and 96 atoms; the film is strained by +3.5% and −0.3% in the plane and −1.8% along its normal", "values": {"work_of_separation_J_per_m2": 2.72, "shortest_distance_across_A": 2.84, "contact_potential_eV": 0.61}, "standard_errors": {"work_of_separation_J_per_m2": 0.04, "contact_potential_eV": 0.1, "shortest_distance_across_A": 0.06}, "definitions": {"work_of_separation_J_per_m2": "The energy to part the interface into two relaxed slabs, with the film still strained.", "shortest_distance_across_A": "The shortest distance between an atom of the substrate and one of the film.", "contact_potential_eV": "The film's work function less the substrate's, on the bare faces that join.", "standard_errors": "Rough allowances for tied endings, a field in a slab, charge in r²SCAN's bands or a semimetal's gap on the k-mesh. They aren't statistical, and leave out the method's own error."}, "search": ["the learned potential PET-MAD, with D3's dispersion, relaxed 32 placings of 2 pairs of endings, and has a work of separation of 2.63 J/m² for this one", "Y₂C ends, before relaxing and in one cell of its face, in Y, C at 1.3 Å, Y at 2.7 Å", "AuSn ends, before relaxing and in one cell of its face, in Au, AuSn at 1.4 Å, Sn at 1.8 Å"], "other_endings": ["in the same DFT with AuSn ending in AuSn, Sn at 0.5 Å, Au at 1.8 Å, which ranks 0.10 J/m² behind: contact potential +0.40 eV and work of separation 2.64 J/m², with a bare work function of 4.40 eV for AuSn and Au–Y nearest across (its joined cell's furthest atom, of Sn, moved 0.39 Å)", "another pair of endings ties with the first, in this ranking or in the potential's alone, so its values could have come first"], "bonding": "shortest distance across 2.84 Å (Au–Y, the film's atom first); contacts within 1.17 times their covalent radii and 0.7 Å of both atoms' shortest: Au–Y 19.9 per nm² at 2.84–3.44 Å, Sn–Y 10.0 per nm² at 3.36–3.71 Å", "structure": {"cell_A": [[-7.22, 0.0, 0.0], [3.61, -12.506, 0.0], [0.0, 0.0, 34.56]], "symbols": "Y C Y Y C Y Y C Y Y C Y Y C Y Y C Y Y C Y Y C Y Y C Y Y C Y Y C Y Y C Y Y C Y Y C Y Y C Y Y C Y Sn Au Sn Au Sn Au Sn Au Sn Au Sn Au Sn Au Sn Au Sn Au Sn Au Sn Au Sn Au Sn Au Sn Au Sn Au Sn Au Sn Au Sn Au Sn Au Sn Au Sn Au Sn Au Sn Au Sn Au", "substrate_atoms": 48, "positions_from_the_learned_potential_A": [[-1.79, -7.28, 6.69], [0.01, -8.32, 7.99], [-1.79, -9.37, 9.37], [-0.04, -8.37, 12.93], [-1.83, -9.37, 14.34], [-1.82, -7.25, 15.65], [-3.59, -4.16, 6.69], [-1.79, -5.2, 7.99], [-3.59, -6.24, 9.37], [-1.84, -5.24, 12.78], [-3.63, -6.23, 14.13], [-3.67, -4.15, 15.42], [-5.4, -1.03, 6.69], [-3.6, -2.07, 7.99], [-5.4, -3.11, 9.37], [-3.63, -2.05, 12.73], [-5.44, -3.11, 14.0], [-5.39, -1.11, 15.5], [1.82, -7.28, 6.69], [-3.6, -8.32, 7.99], [1.82, -9.37, 9.37], [-3.61, -8.38, 12.96], [1.79, -9.38, 14.27], [1.75, -7.21, 15.48], [0.02, -4.16, 6.69], [-5.4, -5.2, 7.99], [0.02, -6.24, 9.37], [-5.45, -5.22, 12.75], [-0.05, -6.22, 14.12], [-0.03, -4.11, 15.38], [-1.79, -1.03, 6.69], [0.01, -2.07, 7.99], [-1.79, -3.11, 9.37], [-0.01, -2.03, 12.75], [-1.84, -3.12, 13.97], [-1.83, -1.15, 15.45], [0.02, -10.41, 6.69], [1.82, -11.45, 7.99], [0.02, -12.49, 9.37], [1.8, -11.43, 12.95], [-3.62, -0.02, 14.14], [0.0, -10.39, 15.7], [-3.59, -10.41, 6.69], [-1.79, -11.45, 7.99], [-3.59, -12.49, 9.37], [-1.82, -11.42, 12.96], [-0.0, -0.01, 14.24], [-3.63, -10.49, 15.76], [0.91, -10.26, 27.87], [-1.5, -11.81, 27.61], [-2.48, -9.26, 27.5], [-2.51, -0.08, 26.22], [-1.32, -11.8, 24.84], [-2.53, -9.16, 24.65], [2.26, -10.68, 24.46], [-0.2, -9.88, 23.1], [-2.8, -9.02, 21.91], [2.0, -10.75, 21.66], [-0.4, -12.17, 21.24], [-2.84, -11.37, 20.3], [2.08, -9.92, 19.06], [-1.43, -11.97, 17.89], [-1.85, -9.4, 18.56], [1.37, -12.08, 17.77], [-5.11, -6.09, 27.87], [-0.3, -7.64, 27.61], [-1.28, -5.09, 27.5], [2.31, -8.42, 26.22], [-0.12, -7.63, 24.84], [-1.32, -4.99, 24.65], [-3.75, -6.51, 24.46], [1.01, -5.71, 23.1], [-1.58, -4.88, 21.9], [-3.97, -6.4, 21.46], [0.93, -7.98, 21.29], [-1.49, -7.17, 20.25], [-3.71, -5.48, 18.75], [0.38, -8.06, 17.88], [-0.19, -5.47, 18.46], [-3.91, -7.91, 17.72], [-3.91, -1.93, 27.87], [0.9, -3.47, 27.61], [-0.08, -0.92, 27.5], [-3.71, -4.25, 26.22], [-6.13, -3.46, 24.84], [-0.12, -0.83, 24.65], [-2.55, -2.35, 24.46], [-5.01, -1.54, 23.1], [-0.38, -0.85, 21.86], [-2.79, -2.28, 21.47], [-5.13, -3.81, 21.26], [-0.31, -3.11, 20.19], [-3.6, -1.76, 18.77], [-5.54, -3.52, 17.79], [0.02, -1.16, 18.25], [-1.91, -3.56, 17.64]], "relaxed_positions_A": [[-1.79, -7.28, 6.69], [0.01, -8.32, 7.99], [-1.79, -9.37, 9.37], [-0.02, -8.39, 12.85], [-1.8, -9.4, 14.25], [-1.81, -7.29, 15.58], [-3.59, -4.16, 6.69], [-1.79, -5.2, 7.99], [-3.59, -6.24, 9.37], [-1.82, -5.26, 12.72], [-3.6, -6.25, 14.1], [-3.65, -4.18, 15.38], [-5.4, -1.03, 6.69], [-3.6, -2.07, 7.99], [-5.4, -3.11, 9.37], [-3.62, -2.08, 12.68], [-5.41, -3.14, 13.97], [-5.39, -1.12, 15.42], [1.82, -7.28, 6.69], [-3.6, -8.32, 7.99], [1.82, -9.37, 9.37], [-3.59, -8.4, 12.88], [1.82, -9.41, 14.21], [1.78, -7.25, 15.43], [0.02, -4.16, 6.69], [-5.4, -5.2, 7.99], [0.02, -6.24, 9.37], [-5.41, -5.25, 12.71], [-0.02, -6.26, 14.08], [-0.02, -4.15, 15.32], [-1.79, -1.03, 6.69], [0.01, -2.07, 7.99], [-1.79, -3.11, 9.37], [0.01, -2.07, 12.68], [-1.81, -3.14, 13.92], [-1.8, -1.15, 15.37], [0.02, -10.41, 6.69], [1.82, -11.45, 7.99], [0.02, -12.49, 9.37], [1.82, -11.46, 12.85], [-3.6, -0.04, 14.09], [0.01, -10.43, 15.61], [-3.59, -10.41, 6.69], [-1.79, -11.45, 7.99], [-3.59, -12.49, 9.37], [-1.8, -11.46, 12.86], [0.02, -0.02, 14.16], [-3.61, -10.51, 15.67], [0.93, -10.25, 27.88], [-1.48, -11.8, 27.62], [-2.46, -9.25, 27.52], [-2.48, -0.07, 26.23], [-1.3, -11.79, 24.85], [-2.5, -9.15, 24.67], [2.29, -10.67, 24.47], [-0.17, -9.87, 23.11], [-2.78, -9.0, 21.92], [2.05, -10.68, 21.63], [-0.32, -12.16, 21.28], [-2.77, -11.35, 20.31], [2.03, -9.91, 18.98], [-1.41, -12.0, 17.85], [-1.84, -9.42, 18.46], [1.38, -12.13, 17.74], [-5.09, -6.08, 27.88], [-0.28, -7.63, 27.62], [-1.26, -5.08, 27.52], [2.33, -8.41, 26.23], [-0.09, -7.62, 24.85], [-1.3, -4.98, 24.67], [-3.73, -6.5, 24.47], [1.03, -5.7, 23.11], [-1.55, -4.88, 21.89], [-3.97, -6.35, 21.35], [0.93, -7.95, 21.3], [-1.5, -7.2, 20.23], [-3.74, -5.4, 18.64], [0.38, -8.04, 17.85], [-0.26, -5.47, 18.41], [-3.9, -7.89, 17.73], [-3.89, -1.91, 27.88], [0.93, -3.46, 27.62], [-0.05, -0.91, 27.52], [-3.69, -4.24, 26.23], [-6.11, -3.45, 24.85], [-0.1, -0.81, 24.67], [-2.53, -2.33, 24.47], [-4.99, -1.53, 23.11], [-0.36, -0.8, 21.86], [-2.77, -2.28, 21.45], [-5.16, -3.78, 21.33], [-0.33, -3.1, 20.17], [-3.68, -1.78, 18.75], [-5.62, -3.53, 17.74], [0.03, -1.14, 18.26], [-1.87, -3.46, 17.57]], "largest_force_eV_per_A": 0.025}, "notes_on_the_results": {"warnings": ["The joined cell has rearranged, moving an atom of Au in AuSn by 1.6 Å, and another search could end elsewhere."]}, "run_times": ["structure search with the learned potential PET-MAD and D3 (96 atoms): 131 s on 16 vCPUs (Intel Xeon).", "r²SCAN+rVV10 relaxation of a slab in our DFT code, 3 runs (48 to 96 atoms): 136 to 489 s each on 16 vCPUs (AMD EPYC).", "r²SCAN+rVV10 single point of a slab in our DFT code, 3 runs (48 to 96 atoms): 171 to 1,598 s each on 16 vCPUs (AMD EPYC, Intel Xeon).", "r²SCAN+rVV10 relaxation of a slab in our DFT code, 2 runs (48 atoms): 74 to 86 s each on 16 vCPUs (AMD EPYC, Intel Xeon).", "r²SCAN+rVV10 single point of a slab in our DFT code, 2 runs (48 atoms): 85 to 108 s each on 16 vCPUs (AMD EPYC)."]}